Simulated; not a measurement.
{"formula": "Sc5In2", "space_group": "R-3m", "property": "Bader charges", "method": {"name": "r²SCAN, with Bader's analysis of the density", "program": "our DFT code", "known_error": "In our tests on over 100 crystals, our DFT code's and VASP's mean charges of an element differed by 0.01 e in the median, and by about 0.3 e at most, in perchlorates, where our DFT code's match a calculation with all the electrons."}, "notes": ["Sites are numbered by element in the order of the structure's list, and are given only where an element's atoms differ by 0.05 e or more.", "A Bader charge is not an oxidation state: in a salt it's usually smaller, and in an alloy it also counts how the atoms share the space.", "Our own script averages the atoms' charges, and gives any maximum of the density on a bond between two like atoms of a non-metal or metalloid to those atoms.", "Electrons between the atoms, as in an electride, count as an atom's unless the density has a maximum there."], "caution": "The crystal's structure or ground state is in some doubt; see the notes after the results.", "structure": {"cell": {"a": 5.019, "c": 22.367}, "sites": [["Sc", "3a", 0, 0, 0], ["Sc", "6c", 0, 0, 0.1505], ["Sc", "6c", 0, 0, 0.4275], ["In", "6c", 0, 0, 0.2817]], "relaxed_in": "r²SCAN", "starting_structure": "a calculated one from the Alexandria database"}, "values": {"mean_charges_e": {"Sc": 0.85, "In": -2.13}, "charges_of_unlike_sites_e": {"Sc1": 1.3, "Sc2": 0.29, "Sc3": 1.19}, "mean_basin_volumes_Å3": {"Sc": 17.1, "In": 38.4}}, "ground_state": {"method": "r²SCAN", "program": "our DFT code", "energy_above_hull_meV_per_atom": 79, "magnetic_order": "ferromagnetic", "kind_of_order_is_decided_in_this_method": false}, "notes_on_the_results": {"notes": ["The remaining notes are on the crystal's structure and ground state.", "The magnetic order is undecided, since the lowest states are too close to rank with confidence. DFT often gives a metal weak moments that the real one lacks, so this one's may not be real."]}, "run_times": {"this_property": ["Our DFT code, r²SCAN single point with Bader charges (7 atoms, 675 k-points, spin-polarised): 19 s on 16 vCPUs (AMD EPYC)."]}}